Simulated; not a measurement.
{"formula": "Ca3SbN", "space_group": "Pm-3m", "property": "refractive index and optical absorption", "method": {"name": "r²SCAN by independent particles, moved to HSE06's gap, without excitons, local fields, phonons or spin–orbit coupling", "program": "dft", "known_error": "In our tests on 54 crystals with direct gaps over 1.2 eV, it missed the refractive index measured below the gap by 3% on average, while Abbe numbers were about a quarter too high, and absorption near the edge was often only half the measured."}, "notes": ["The onsets share the error of HSE06's gap. In our tests on 150 semiconductors to which it gave 1 to 4 eV, HSE06 missed the measured gap by 0.3 eV on average, and was up to about 1 eV too narrow in ionic ones.", "The remaining notes are on the crystal's structure and ground state.", "With spin–orbit coupling a gap in r²SCAN is usually too narrow, so it needn't be nearer the real one than the gap without."], "caution": "Some of these results are doubtful; see the notes after them.", "structure": {"cell": {"a": 4.846}, "sites": [["Ca", "3c", 0, 0.5, 0.5], ["Sb", "1a", 0, 0, 0], ["N", "1b", 0.5, 0.5, 0.5]], "relaxed_in": "r²SCAN", "starting_structure": "a calculated one from the Materials Project"}, "values": {"refractive_index_at_long_wavelengths": 2.85, "electronic_permittivity": 8.11, "refractive_index_at_589_nm": 3.13, "abbe_number": null, "onset_of_direct_absorption_at_1_per_μm_eV": 1.12, "onset_above_band_gap_eV": 0.02, "onset_of_direct_absorption_at_10_per_μm_eV": 2.45, "direct_absorption_at_589_nm_per_μm": 5.2, "efficiency_of_an_ideal_solar_cell_0.5_μm_thick_by_direct_absorption_percent": 31.7}, "ground_state": {"method": "r²SCAN", "program": "dft", "energy_above_hull_meV_per_atom": 0, "magnetic_order": "none"}, "notes_on_the_results": {"notes": ["Every transition is moved up by 0.36 eV, which makes the least direct gap 1.10 eV, as in HSE06. That is also its band gap.", "The transition across r²SCAN's least direct gap, at Γ, is allowed: its Kane energy 2|p|²/m is 1.69 eV, as a mean over polarisations. Several states lie at each end, and the Kane energy is summed over those at one end.", "Up to 8 eV, the mean ε₂, smoothed, has peaks of 16 at 5.0 eV and 5.6 at 6.0 eV.", "Light of 589 nm lies above the direct gap, so the index there is the real part of a complex one, which we haven't tested and which can change fast with the wavelength. The index rises by 0.3717 from 656 to 486 nm, for an Abbe number of 5.7, which doesn't count, since the crystal absorbs at or near those wavelengths.", "Sunlight (AM1.5G) offers 44.2 mA/cm² above the band gap of 1.10 eV, of which a film 500 nm thick on a mirror, with no reflection at its front, absorbs 42.5. With only the radiative loss of a perfect absorber with that gap, a film's efficiency would be 31.7%.", "Spin–orbit coupling, which is left out, narrows the least direct gap by 0.13 eV, and may move the onsets by as much.", "The remaining notes are on the crystal's structure and ground state.", "Learned potentials relaxed some other structures of this formula and put them higher, and DFT didn't calculate them, so one may still be lower.", "Without spin–orbit coupling, a narrow gap in r²SCAN of a compound of Sb, Te, Hg or Tl can be too wide as well as too narrow."]}, "run_times": {"this_property": ["HSE06 single point (5 atoms, 128 k-points): 7 s on 16 vCPUs (AMD EPYC).", "r²SCAN single point with independent-particle optics, 2 runs (5 atoms, 250 k-points): 5 s (1 k-point for the optics, 24 empty bands) and 26 s (37 empty bands) on 4 vCPUs (AMD EPYC).", "Together these used 3.9 vCPU-minutes."]}}